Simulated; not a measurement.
{"material": "amorphous Si₈₈C₁₂ at 2.257 g/cm³", "family": "covalent amorphous films", "design": {"base": "Si", "second": "C", "second_percent": 12, "third": null, "third_percent": 0, "fourth": null, "fourth_percent": 0, "packing": 95}, "nominal_atomic_percent": {"C": 12.0, "Si": 88.0}, "method": "One cell of this glass, which learned potentials quenched from the melt and DFT then relaxed. One cell's values scatter about the glass's. Springs hindered gas molecules from forming while it was hot, and where there is Si they also hinder any O from bonding to C or H. The density is an input. So fast a quench leaves far more dangling bonds than a real film has, and the composition may really crystallise or unmix. VASP then calculated the cells in r²SCAN+rVV10 at one k-point, without spin. A cell counts as relaxed if no force is over 0.15 eV/Å. A learned potential proposes how the ions follow a strain or a field, and directions in which it slides are pinned. That can leave one cell's modulus a fifth too high. The moduli are Voigt's averages, an upper bound. Neighbours are counted within 0.4 Å of the sum of their covalent radii but not across four-membered rings, and their means are over the atoms other than hydrogen. The mean bond length averages each kind of bond's median, and leaves out bonds to hydrogen. The formation energy is from the elements' crystals and molecules, whose runs had their own cutoff and k-meshes, with no correction. The electrons' responses are plain r²SCAN's. The spectrum is of independent electrons on a finer mesh, with the empty bands raised by HSE06's shift. The index is at 633 nm, from ε∞ in a finite field, with that spectrum's dispersion. A defect's absorption can pull a cell's index below √ε∞.", "check_against_measurements": {"summary": "Against measurements on deposited films, at their measured densities, this method's mean error, and its root-mean-square error in a change, were: Young's modulus 15% high and 31% (9 cases, and 4 with no value); index 31% high and 76% (10 cases, and 7 with no value); dielectric constant κ 4% low and 23% (13 cases, and 1 with no value). Over amorphous materials of all sorts, they were 1% high and 2% for 50 bond lengths, and 1% high and 13% for 53 coordination numbers. The index did no better than predicting no change. No formation energy or thermal conductivity was compared.", "properties": {"Young's modulus": {"bar": "missed, with an error in a change of 31%, against a bar of 22% and 143% for predicting no change", "least_change_taken_as_resolved": "37%"}, "dielectric constant κ": {"bar": "missed, with an error in a change of 23%, against a bar of 15% and 40% for predicting no change", "least_change_taken_as_resolved": "27%"}, "mean bond length": {"bar": "missed, with an error in a change of 2.7% among films, against a bar of 2% and 22% for predicting no change", "least_change_taken_as_resolved": "4%"}, "mean coordination number": {"bar": "missed, with an error in a change of 13% (15% among films), against a bar of 10% and 69% for predicting no change", "least_change_taken_as_resolved": "17%"}}, "failed": {"refractive index": "an error in a change of 76%, against a bar of 3.5% and 18% for predicting no change"}}, "atoms_in_the_cell": {"C": 12, "Si": 88}, "density_g_per_cm3": 2.257, "youngs_modulus_gpa": 120.57, "mean_coordination": 3.94, "mean_bond_length_angstrom": 2.286, "formation_energy_ev_per_atom": 0.287, "pressure_gpa": -4.153, "bulk_modulus_gpa": 67.528, "shear_modulus_gpa": 50.136, "failures": [], "structure_from_the_learned_potential": {"cubic_cell_side_angstrom": 12.438, "positions_angstrom": {"C": [[6.644, 9.592, 8.126], [8.307, 10.653, 10.467], [4.31, 1.882, 11.679], [6.772, 7.734, 10.608], [4.055, 8.223, 0.141], [4.218, 9.244, 9.892], [3.908, 11.009, 7.338], [7.018, 0.555, 0.117], [3.16, 11.305, 11.762], [2.728, 0.818, 9.365], [5.56, 11.896, 9.945], [6.08, 10.059, 0.002]], "Si": [[12.165, 9.298, 3.45], [4.631, 5.259, 11.314], [7.852, 10.634, 7.137], [7.021, 12.121, 5.615], [11.804, 11.804, 3.416], [3.044, 6.972, 11.596], [6.849, 8.268, 6.8], [6.661, 2.422, 3.222], [6.442, 0.394, 1.99], [3.785, 10.436, 2.77], [10.26, 6.872, 10.594], [0.223, 9.825, 10.177], [5.375, 8.711, 11.337], [5.508, 8.884, 3.29], [1.034, 2.507, 1.808], [8.749, 1.442, 5.971], [9.178, 4.877, 2.545], [3.285, 9.491, 6.253], [3.437, 1.857, 1.008], [5.395, 1.865, 7.456], [5.493, 5.326, 1.04], [6.761, 11.425, 11.398], [0.334, 11.489, 7.166], [2.406, 11.669, 8.391], [7.839, 11.677, 3.459], [11.15, 5.827, 5.744], [3.002, 5.852, 7.288], [9.23, 7.458, 8.558], [12.411, 9.205, 7.817], [10.912, 0.172, 8.386], [5.004, 8.16, 5.426], [6.818, 2.741, 5.641], [7.746, 5.549, 8.302], [8.885, 5.869, 4.752], [1.247, 1.204, 10.563], [2.435, 6.31, 2.86], [7.76, 9.258, 0.77], [4.15, 10.125, 0.499], [1.124, 11.983, 4.952], [9.736, 0.664, 3.885], [3.438, 3.362, 10.747], [2.336, 3.08, 5.105], [8.11, 7.206, 11.879], [0.747, 3.539, 10.83], [8.059, 3.437, 11.532], [6.649, 0.884, 9.273], [8.736, 1.485, 0.268], [0.168, 5.572, 3.822], [7.055, 5.04, 6.08], [11.792, 4.186, 7.418], [9.126, 3.788, 9.411], [4.814, 3.511, 2.284], [3.318, 2.466, 8.6], [11.93, 12.144, 10.393], [6.238, 1.935, 11.456], [1.968, 9.904, 4.213], [3.67, 4.633, 3.965], [3.128, 0.876, 4.766], [10.148, 2.32, 7.756], [1.406, 6.335, 0.731], [11.312, 4.764, 9.714], [8.704, 11.821, 8.966], [7.728, 9.025, 9.542], [1.801, 3.802, 7.29], [4.449, 7.36, 1.8], [7.781, 5.232, 0.645], [2.601, 10.211, 10.298], [2.022, 7.983, 7.491], [12.422, 0.364, 1.393], [1.953, 0.078, 0.137], [4.155, 0.279, 2.666], [3.537, 7.578, 9.312], [5.891, 6.383, 9.615], [10.649, 7.951, 6.718], [10.594, 0.001, 12.319], [4.704, 12.397, 6.301], [3.992, 0.248, 10.692], [8.726, 8.292, 5.247], [11.259, 5.726, 1.871], [11.24, 8.712, 11.677], [0.247, 4.292, 0.548], [12.089, 7.92, 1.333], [9.487, 10.333, 11.954], [8.94, 2.467, 2.482], [0.347, 3.22, 3.935], [7.827, 9.363, 3.18], [5.095, 10.432, 8.745], [4.788, 5.847, 5.674]]}}, "structure_relaxed_by_dft": {"cubic_cell_side_angstrom": 12.438, "positions_angstrom": {"C": [[6.624, 9.606, 8.117], [8.313, 10.648, 10.455], [4.318, 1.905, 11.682], [6.768, 7.728, 10.597], [4.054, 8.21, 0.128], [4.185, 9.228, 9.876], [3.885, 11.015, 7.321], [7.011, 0.539, 0.121], [3.158, 11.32, 11.79], [2.723, 0.832, 9.365], [5.542, 11.879, 9.941], [6.072, 10.044, 0.002]], "Si": [[12.121, 9.211, 3.527], [4.622, 5.273, 11.328], [7.823, 10.648, 7.117], [6.981, 12.099, 5.583], [11.792, 11.751, 3.429], [3.009, 6.953, 11.606], [6.845, 8.277, 6.78], [6.676, 2.418, 3.24], [6.436, 0.386, 1.991], [3.756, 10.439, 2.785], [10.246, 6.892, 10.615], [0.231, 9.808, 10.193], [5.365, 8.697, 11.331], [5.515, 8.91, 3.266], [1.048, 2.487, 1.819], [8.754, 1.412, 5.953], [9.182, 4.879, 2.535], [3.273, 9.505, 6.217], [3.468, 1.923, 1.027], [5.405, 1.847, 7.434], [5.491, 5.326, 1.041], [6.755, 11.407, 11.396], [0.341, 11.505, 7.161], [2.402, 11.676, 8.398], [7.854, 11.686, 3.436], [11.133, 5.814, 5.719], [2.98, 5.883, 7.184], [9.221, 7.434, 8.552], [12.391, 9.217, 7.807], [10.917, 0.19, 8.405], [5.007, 8.208, 5.396], [6.848, 2.757, 5.659], [7.816, 5.505, 8.322], [8.876, 5.877, 4.734], [1.233, 1.206, 10.576], [2.449, 6.374, 2.882], [7.755, 9.257, 0.772], [4.154, 10.121, 0.513], [1.112, 12.013, 4.951], [9.744, 0.668, 3.86], [3.451, 3.383, 10.721], [2.354, 3.108, 5.132], [8.116, 7.204, 11.889], [0.794, 3.544, 10.835], [8.065, 3.427, 11.546], [6.637, 0.864, 9.259], [8.742, 1.479, 0.276], [0.159, 5.555, 3.81], [7.083, 5.061, 6.099], [11.769, 4.229, 7.438], [9.16, 3.761, 9.449], [4.829, 3.529, 2.331], [3.341, 2.475, 8.589], [11.93, 12.128, 10.409], [6.247, 1.935, 11.454], [1.93, 9.922, 4.216], [3.656, 4.671, 3.977], [3.124, 0.902, 4.748], [10.163, 2.331, 7.751], [1.426, 6.29, 0.751], [11.317, 4.785, 9.748], [8.702, 11.822, 8.957], [7.722, 9.025, 9.523], [1.787, 3.808, 7.326], [4.471, 7.374, 1.792], [7.778, 5.236, 0.653], [2.589, 10.226, 10.307], [2.004, 7.999, 7.45], [12.415, 0.348, 1.428], [1.928, 0.084, 0.145], [4.149, 0.277, 2.637], [3.501, 7.54, 9.324], [5.947, 6.315, 9.647], [10.63, 7.947, 6.701], [10.597, 12.426, 12.344], [4.692, 12.388, 6.26], [3.99, 0.255, 10.698], [8.731, 8.29, 5.236], [11.257, 5.71, 1.842], [11.262, 8.702, 11.7], [0.259, 4.269, 0.555], [12.124, 7.9, 1.351], [9.49, 10.319, 11.961], [8.948, 2.475, 2.482], [0.376, 3.203, 3.952], [7.838, 9.372, 3.171], [5.069, 10.425, 8.728], [4.843, 5.887, 5.63]]}}, "run_times": ["melt and quenches on learned NEPs in LAMMPS, and an anneal on PET-MAD-S 1.6, 6 runs (100 atoms): 2,027 to 5,238 s each on 4 vCPUs (AMD EPYC, Intel Xeon).", "r²SCAN+rVV10 relaxation in VASP, 6 runs (100 atoms): 314 to 1,029 s each on 16 vCPUs (AMD EPYC, Intel Xeon).", "r²SCAN response to a field in VASP, 4 runs (100 atoms): 1,101 to 2,064 s each on 16 vCPUs (AMD EPYC, Intel Xeon).", "r²SCAN+rVV10 force constants in VASP, 4 runs (100 atoms): 544 to 917 s each on 16 vCPUs (AMD EPYC, Intel Xeon).", "r²SCAN+rVV10 elastic constants in VASP, 6 runs (100 atoms): 860 to 1,571 s each on 16 vCPUs (AMD EPYC, Intel Xeon).", "HSE06 levels in VASP, 4 runs (100 atoms): 99 to 244 s each on 16 vCPUs (AMD EPYC, Intel Xeon).", "r²SCAN optical spectrum in VASP, 4 runs (100 atoms): 547 to 1,096 s each on 16 vCPUs (AMD EPYC)."]}